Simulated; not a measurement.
{"formula": "EuNiIO6", "space_group": "P312", "property": "magnetic ground state among collinear orders", "method": {"name": "r²SCAN", "program": "dft", "known_error": "On oxides and halides that come out as metals without a U in our tests, it told rightly whether a magnet has a net moment or is an antiferromagnet in 25 of 44, and gave moments to 32 of 38 that have no magnetic order. Its competing phases and elements may have used any of our builds. Put on one zero, their energies agreed within 0.13 meV per atom in nine of ten, but about one magnetic run in fifty ended in another state."}, "notes": ["The moments are spins alone, and a site's is that within a sphere whose radius is about 0.4 of its atom's shortest bond.", "The values with spin–orbit coupling rest on a further run, with no atom moved and the spins started along c. All the others leave it out.", "The polarisation is averaged over about 0.1 eV.", "r²SCAN can make the volume of a compound of divalent Eu 5% too small. It also binds trivalent Eu too weakly, by about 0.6 eV for each Eu atom beyond its usual error, in our test against measurement.", "r²SCAN can give a metal moments that are too large, or that the real one lacks, and can choose the wrong order."], "caution": "Some of these results are doubtful; see the notes after them.", "structure": {"cell": {"a": 5.136, "c": 5.04}, "sites": [["Eu", "1a", 0, 0, 0], ["Ni", "1d", "1/3", "2/3", 0.5], ["I", "1f", "2/3", "1/3", 0.5], ["O", "6l", 0.3761, 0.0199, 0.7121]], "relaxed_in": "r²SCAN", "starting_structure": "a guess, made by putting other elements into another crystal's structure, and relaxing or resizing it with learned potentials"}, "values": {"magnetic_order": "ferromagnetic", "kind_of_order_is_decided_in_this_method": false, "net_moment_μB_per_formula_unit": 8.0, "magnetisation_T": 0.81, "site_moments_μB": {"Eu": 6.13, "Ni": 1.5, "O": 0.02}, "spin_polarisation_at_fermi_level_percent": 100, "whole_band_gap_of_the_insulating_spin_eV": 2.67, "with_spin_orbit": {"sizes_of_spin_moments_μB": {"Eu": 6.09, "Ni": 1.51}, "net_spin_moment_μB_per_formula_unit": 7.97}, "without_it_on_the_same_k_points": {"sizes_of_spin_moments_μB": {"Eu": 6.13, "Ni": 1.5}, "net_spin_moment_μB_per_formula_unit": 8.0}, "list_of_orders_from_another_structure_or_filling": [{"order": "parallel spins", "energy_meV_per_magnetic_atom": 0}, {"order": "spins opposed in all of the Ni–Ni pairs at 5.04 Å, half at 5.15 Å and none of the Eu–Ni pairs at 3.86 Å", "energy_meV_per_magnetic_atom": 1.5}, {"order": "spins opposed in all of the Ni–Ni pairs at 5.04 Å, half at 5.15 Å and all of the Eu–Ni pairs at 3.86 Å", "energy_meV_per_magnetic_atom": 10.5}, {"order": "Eu opposed to Ni (spins opposed in none of the Ni–Ni pairs at 5.04 Å, none at 5.15 Å and all of the Eu–Ni pairs at 3.86 Å)", "energy_meV_per_magnetic_atom": 35}]}, "ground_state": {"method": "r²SCAN", "program": "dft", "energy_above_hull_meV_per_atom": 0}, "notes_on_the_results": {"notes": ["By their coarse meshes of k-points, the list's energies can be several meV off.", "The runs in the list of orders had another structure, spin state or filling of the orbitals than the ground state, so their energies don't measure the coupling of its spins.", "Its Eu has a moment of about 6 μB, which marks it as trivalent, or nearly so. The real trivalent ion has no moment in its ground state, since its orbital moment, which is left out here, cancels its spin. r²SCAN also puts its one empty majority-spin 4f level at or just above the Fermi level, which closes any real gap or makes it far too narrow.", "The magnetic order is undecided, since the lowest states are too close to rank with confidence. One of them has opposed spins and no net moment, and the values are for another.", "This is the lowest state found from 17 collinear starts. The list's distances and energies, per Eu or Ni atom, are from rougher runs with fewer k-points, on one structure close to the final one. With the two compared states relaxed and with the full k-points, the best other state (spins opposed in all of the Ni–Ni pairs at 5.04 Å, half at 5.15 Å and all of Eu–Ni at 3.86 Å) lies 1.3 meV per Eu or Ni atom higher. The list leaves out further states, from +19.8 up.", "Parallel spins gain 47 meV per Eu or Ni atom on leaving the crystal's symmetry, under which the electrons share a degenerate level's orbitals equally. That comes from filling some of those orbitals rather than others, together with the distortion, and mostly from the filling if the atoms hardly move.", "A distortion to a lower symmetry strains the crystal by up to 0.9% and shifts atoms by up to 0.02 Å, which is averaged out in the structure that is given. Before that averaging, Ni has 6 O (2 at 2.00, 2 at 2.02 and 2 at 2.04 Å).", "It is a half-metal, with its gap in the minority spin. r²SCAN puts europium's filled 4f states too high, which often closes a gap, and then makes its magnetic order and spin polarisation unreliable. In that functional the crystal's electrons nearly fill whole bands, so the real one may well be a semiconductor."]}}